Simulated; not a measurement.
{"material": "monolayer arsenene on 1T-TaSe₂", "family": "contacts to monolayer semiconductors", "design": {"channel": "arsenene", "contact": "1T-TaSe2", "face": null}, "system": "monolayer arsenene on 1T-TaSe₂", "channel": "arsenene", "contact": "1T-TaSe₂", "contact_structure": "1T", "contact_face": "(0001)", "method": "One unstrained sheet on a slab of the contact, relaxed in r²SCAN+rVV10 by our DFT code, with 0.1 eV of Gaussian smearing, from a structure that the learned potential PET-MAD had chosen and relaxed. The Fermi level and the electrostatic potential are from r²SCAN+rVV10 single points in our DFT code. The work of separation is from r²SCAN+rVV10 single points on the whole and its two parts, in our DFT code. The free sheet's HSE06 band edges, from our DFT code, with corrections for spin–orbit coupling and the k-mesh from r²SCAN+rVV10 in VASP 6.6.1 (our patched build), are placed by the electrostatic potential at the sheet's innermost atoms. The values are the cells' weighted mean. The contact's top face has distorted and its underside hasn't, so the change in the vacuum level is counted from that top face, with the sheet removed and the contact's atoms left in place. That face's work function is from a single point on each bare slab, in r²SCAN+rVV10 in our DFT code, and wasn't checked against experiment.", "check_against_measurements": {"summary": "Against published spectra of 18 monolayers on clean conductors (such as those of Bruix et al.), hole barriers were 0.20 eV off (root mean square, and 0.64 at worst), and the change from one channel to another 0.13 eV off, while three monolayer transistors' electron barriers (Xing et al. and Liu et al.) were 0.16 to 0.63 eV under the calculated ones. The change from one contact to another is much less sure: in those spectra it was 0.23 eV off, no better than predicting no change (0.20), and in devices, mostly of thicker flakes that were calculated as one sheet, it was 0.34 eV off against 0.42, a gain that rests on one laboratory's series, with only 5 of 14 large calculated changes measured at half their size or more. One more measured contact gave no result, as its relaxation didn't settle. A later comparison, with one spectrum each of MoSSe, WSSe, PtTe₂, phosphorene, arsenene and PbI₂ (such as that of Sakano et al.), was worse: their hole barriers were 0.38 eV off (0.73 for phosphorene), and a change of channel 0.41 eV, against 0.73 for predicting none. Beyond those, only the dichalcogenides of Mo and W, PtSe₂, InSe and GaSe were compared. The other properties, the metallic compounds and most of the other contacts weren't.", "properties": {"electron barrier": {"bar": "missed, with an error of 0.23 eV in a change of contact in spectra, against 0.20 for predicting no change, though it met the bar in devices and, over all the spectra, for a change of channel", "least_change_taken_as_resolved": "0.45 eV"}, "hole barrier": {"bar": "missed, with an error of 0.23 eV in a change of contact in spectra, against 0.20 for predicting no change, though it met the bar in devices and, over all the spectra, for a change of channel", "least_change_taken_as_resolved": "0.45 eV"}}, "failed": {"a barrier's change between two contacts, against spectra": "an error in a change of 0.23 eV, against a bar of 0.40 and 0.20 for predicting no change, though it beat that against devices"}}, "limits": "This is an ideal, clean and static contact to an undoped sheet, unlike a metal that is evaporated straight onto one. The free sheet's edges are moved rigidly, which leaves out the contact's screening of the gap and the mixing of their states. Barriers read from transistors can be far lower. Only pure Fe, Co and Ni have spin, and no charge density wave is looked for, though a contact's free top layer can relax into one. The sheet can shift one thin slab's work function by up to about 0.3 eV.", "definitions": "The electron barrier is the sheet's conduction edge less the Fermi level, and the hole barrier the Fermi level less its valence edge. The spacing is between the two facing planes of atoms. The work of separation parts the two without letting either relax.", "free_sheet": {"structure": "buckled honeycomb", "lattice_A": [3.559, 3.559], "ionisation_energy_eV": 5.683, "electron_affinity_eV": 3.578}, "values": {"electron_barrier_eV": null, "hole_barrier_eV": null, "work_function_of_slab_underside_eV": 4.84, "work_function_of_bare_top_face_eV": 4.995, "vacuum_level_change_on_adding_sheet_eV": -0.157, "rigid_work_of_separation_J_per_m2": 0.288, "spacing_between_outer_planes_A": 3.285}, "cells": [{"contact_thickness": "2 layers", "contact_strains": [0.021, 0.021], "area_A2": 10.97, "weight": 0.475, "values": {"electron_barrier_eV": null, "hole_barrier_eV": null, "work_function_of_slab_underside_eV": 4.856, "work_function_of_bare_top_face_eV": 4.844, "vacuum_level_change_on_adding_sheet_eV": -0.152, "rigid_work_of_separation_J_per_m2": 0.331, "spacing_between_outer_planes_A": 3.084}, "largest_force_eV_per_A": 0.003, "structure_from_learned_potential": {"cell_A": [[3.559, 0.0, 0.0], [-1.78, 3.083, 0.0], [0.0, 0.0, 28.24]], "symbols": ["As", "As", "Se", "Ta", "Se", "Se", "Ta", "Se"], "positions_A": [[0.021, 2.059, 19.864], [1.8, 3.086, 21.24], [0.022, 0.008, 16.555], [1.799, 1.035, 14.957], [0.021, 2.063, 13.364], [0.0, 0.0, 10.193], [1.78, 1.028, 8.597], [0.0, 2.055, 7.0]]}, "structure_after_dft": {"cell_A": [[3.559, 0.0, 0.0], [-1.78, 3.083, 0.0], [0.0, 0.0, 28.24]], "symbols": ["As", "As", "Se", "Ta", "Se", "Se", "Ta", "Se"], "positions_A": [[0.018, 2.06, 19.642], [1.798, 3.088, 21.014], [0.013, 0.004, 16.558], [1.792, 1.031, 14.955], [0.012, 2.059, 13.352], [0.0, 0.0, 10.348], [1.78, 1.028, 8.75], [0.0, 2.055, 7.145]]}}, {"contact_thickness": "2 layers", "contact_strains": [-0.019, -0.019], "area_A2": 131.66, "weight": 0.525, "values": {"electron_barrier_eV": null, "hole_barrier_eV": null, "work_function_of_slab_underside_eV": 4.826, "work_function_of_bare_top_face_eV": 5.132, "vacuum_level_change_on_adding_sheet_eV": -0.162, "rigid_work_of_separation_J_per_m2": 0.248, "spacing_between_outer_planes_A": 3.467}, "largest_force_eV_per_A": 0.033, "structure_from_learned_potential": {"cell_A": [[0.0, 12.33, 0.0], [-10.678, -6.165, 0.0], [0.0, 0.0, 28.808]], "symbols": ["As", "As", "As", "As", "As", "As", "As", "As", "As", "As", "As", "As", "As", "As", "As", "As", "As", "As", "As", "As", "As", "As", "As", "As", "Se", "Se", "Se", "Se", "Se", "Se", "Se", "Se", "Se", "Se", "Se", "Se", "Se", "Ta", "Ta", "Ta", "Ta", "Ta", "Ta", "Ta", "Ta", "Ta", "Ta", "Ta", "Ta", "Ta", "Se", "Se", "Se", "Se", "Se", "Se", "Se", "Se", "Se", "Se", "Se", "Se", "Se", "Se", "Se", "Se", "Se", "Se", "Se", "Se", "Se", "Se", "Se", "Se", "Se", "Se", "Ta", "Ta", "Ta", "Ta", "Ta", "Ta", "Ta", "Ta", "Ta", "Ta", "Ta", "Ta", "Ta", "Se", "Se", "Se", "Se", "Se", "Se", "Se", "Se", "Se", "Se", "Se", "Se", "Se"], "positions_A": [[-14.392, 4.119, 20.379], [-12.594, 5.154, 21.735], [-10.818, 4.131, 20.348], [-9.039, 5.153, 21.73], [-12.592, 7.22, 20.373], [-10.804, 8.241, 21.741], [-14.363, 10.295, 20.439], [-12.576, 11.329, 21.799], [-9.029, 7.212, 20.356], [-7.277, 8.234, 21.767], [-10.813, 10.317, 20.384], [-9.037, 11.333, 21.764], [-12.606, 13.38, 20.41], [-10.808, 14.425, 21.751], [-5.481, 7.196, 20.422], [-3.704, 8.248, 21.787], [-7.263, 10.294, 20.391], [-5.478, 11.308, 21.772], [-9.022, 13.387, 20.384], [-7.246, 14.402, 21.77], [-5.458, 13.367, 20.405], [-3.678, 14.387, 21.79], [-7.229, 16.448, 20.388], [-5.482, 17.476, 21.808], [-0.023, 0.011, 16.77], [-0.801, 3.294, 16.77], [-3.384, 0.931, 16.957], [-5.802, -1.37, 17.037], [-8.209, -3.703, 16.965], [-1.641, 6.75, 16.798], [-4.049, 4.211, 16.796], [-6.611, 1.857, 17.03], [-8.996, -0.458, 17.036], [-2.469, 10.015, 16.778], [-5.044, 7.558, 16.81], [-7.464, 5.214, 16.776], [-9.815, 2.802, 16.961], [-1.662, 1.293, 15.185], [-1.946, 4.88, 15.236], [-4.87, 2.184, 15.22], [-7.138, 0.003, 15.229], [-9.408, -2.177, 15.216], [-3.282, 8.236, 15.238], [-5.526, 5.409, 15.239], [-7.892, 3.072, 15.213], [-10.154, 0.883, 15.226], [-4.108, -0.887, 15.216], [-6.378, -3.053, 15.227], [-8.766, 6.958, 15.19], [-0.314, 10.271, 15.185], [-1.953, -0.575, 13.62], [-2.802, 2.878, 13.654], [-5.273, 0.463, 13.414], [-7.663, -1.836, 13.413], [-10.232, -4.187, 13.617], [-3.578, 6.174, 13.657], [-6.054, 3.726, 13.476], [-8.459, 1.387, 13.412], [-0.213, 5.251, 13.48], [-4.456, 9.542, 13.47], [-6.818, 7.15, 13.66], [-9.223, 4.791, 13.625], [-1.111, 8.49, 13.661], [0.0, 0.0, 10.331], [-0.821, 3.32, 10.331], [-3.286, 0.948, 10.331], [-5.75, -1.423, 10.331], [-8.214, -3.794, 10.331], [-1.643, 6.639, 10.331], [-4.107, 4.268, 10.331], [-6.571, 1.897, 10.331], [-9.035, -0.474, 10.331], [-2.464, 9.959, 10.331], [-4.928, 7.588, 10.331], [-7.393, 5.217, 10.331], [-9.857, 2.845, 10.331], [-1.369, 1.423, 8.668], [-2.19, 4.742, 8.668], [-4.655, 2.371, 8.668], [-7.119, 0.0, 8.668], [-9.583, -2.371, 8.668], [-3.012, 8.062, 8.668], [-5.476, 5.691, 8.668], [-7.94, 3.32, 8.668], [-10.404, 0.948, 8.668], [-3.833, -0.948, 8.668], [-6.297, -3.32, 8.668], [-8.762, 6.639, 8.668], [-0.548, 10.433, 8.668], [-1.917, -0.474, 7.0], [-2.738, 2.845, 7.0], [-5.202, 0.474, 7.0], [-7.666, -1.897, 7.0], [-10.131, -4.268, 7.0], [-3.559, 6.165, 7.0], [-6.024, 3.794, 7.0], [-8.488, 1.423, 7.0], [-0.274, 5.217, 7.0], [-4.381, 9.485, 7.0], [-6.845, 7.114, 7.0], [-9.309, 4.742, 7.0], [-1.095, 8.536, 7.0]]}, "structure_after_dft": {"cell_A": [[0.0, 12.33, 0.0], [-10.678, -6.165, 0.0], [0.0, 0.0, 28.808]], "symbols": ["As", "As", "As", "As", "As", "As", "As", "As", "As", "As", "As", "As", "As", "As", "As", "As", "As", "As", "As", "As", "As", "As", "As", "As", "Se", "Se", "Se", "Se", "Se", "Se", "Se", "Se", "Se", "Se", "Se", "Se", "Se", "Ta", "Ta", "Ta", "Ta", "Ta", "Ta", "Ta", "Ta", "Ta", "Ta", "Ta", "Ta", "Ta", "Se", "Se", "Se", "Se", "Se", "Se", "Se", "Se", "Se", "Se", "Se", "Se", "Se", "Se", "Se", "Se", "Se", "Se", "Se", "Se", "Se", "Se", "Se", "Se", "Se", "Se", "Ta", "Ta", "Ta", "Ta", "Ta", "Ta", "Ta", "Ta", "Ta", "Ta", "Ta", "Ta", "Ta", "Se", "Se", "Se", "Se", "Se", "Se", "Se", "Se", "Se", "Se", "Se", "Se", "Se"], "positions_A": [[-14.387, 4.118, 20.3], [-12.586, 5.159, 21.642], [-10.818, 4.123, 20.262], [-9.036, 5.147, 21.634], [-12.582, 7.225, 20.286], [-10.791, 8.236, 21.653], [-14.359, 10.294, 20.361], [-12.57, 11.322, 21.721], [-9.02, 7.207, 20.271], [-7.27, 8.227, 21.688], [-10.803, 10.318, 20.313], [-9.03, 11.328, 21.706], [-12.597, 13.376, 20.346], [-10.807, 14.43, 21.684], [-5.47, 7.2, 20.345], [-3.696, 8.252, 21.709], [-7.256, 10.295, 20.331], [-5.466, 11.306, 21.705], [-9.021, 13.382, 20.33], [-7.239, 14.405, 21.702], [-5.455, 13.365, 20.342], [-3.664, 14.388, 21.708], [-7.225, 16.44, 20.302], [-5.481, 17.474, 21.717], [-0.011, 0.006, 16.757], [-0.793, 3.3, 16.735], [-3.382, 0.925, 16.942], [-5.799, -1.377, 17.008], [-8.207, -3.704, 16.946], [-1.63, 6.731, 16.742], [-4.053, 4.213, 16.735], [-6.602, 1.852, 17.002], [-8.991, -0.459, 17.006], [-2.473, 10.012, 16.74], [-5.02, 7.569, 16.742], [-7.443, 5.202, 16.733], [-9.802, 2.795, 16.943], [-1.653, 1.297, 15.182], [-1.938, 4.864, 15.177], [-4.862, 2.172, 15.176], [-7.13, 0.002, 15.181], [-9.413, -2.165, 15.18], [-3.248, 8.24, 15.178], [-5.516, 5.421, 15.177], [-7.869, 3.068, 15.177], [-10.144, 0.882, 15.179], [-4.111, -0.893, 15.182], [-6.384, -3.046, 15.18], [-8.75, 6.95, 15.182], [-0.307, 10.27, 15.182], [-1.946, -0.562, 13.606], [-2.799, 2.858, 13.617], [-5.266, 0.455, 13.369], [-7.669, -1.837, 13.37], [-10.213, -4.2, 13.603], [-3.568, 6.173, 13.598], [-6.045, 3.727, 13.424], [-8.454, 1.392, 13.369], [-0.212, 5.248, 13.42], [-4.45, 9.537, 13.422], [-6.824, 7.16, 13.615], [-9.23, 4.78, 13.602], [-1.086, 8.495, 13.618], [0.0, 0.0, 10.414], [-0.821, 3.32, 10.414], [-3.286, 0.948, 10.414], [-5.75, -1.423, 10.414], [-8.214, -3.794, 10.414], [-1.643, 6.639, 10.414], [-4.107, 4.268, 10.414], [-6.571, 1.897, 10.414], [-9.035, -0.474, 10.414], [-2.464, 9.959, 10.414], [-4.928, 7.588, 10.414], [-7.393, 5.217, 10.414], [-9.857, 2.845, 10.414], [-1.369, 1.423, 8.758], [-2.19, 4.742, 8.758], [-4.655, 2.371, 8.758], [-7.119, 0.0, 8.758], [-9.583, -2.371, 8.758], [-3.012, 8.062, 8.758], [-5.476, 5.691, 8.758], [-7.94, 3.32, 8.758], [-10.404, 0.948, 8.758], [-3.833, -0.948, 8.758], [-6.297, -3.32, 8.758], [-8.762, 6.639, 8.758], [-0.548, 10.433, 8.758], [-1.917, -0.474, 7.09], [-2.738, 2.845, 7.09], [-5.202, 0.474, 7.09], [-7.666, -1.897, 7.09], [-10.131, -4.268, 7.09], [-3.559, 6.165, 7.09], [-6.024, 3.794, 7.09], [-8.488, 1.423, 7.09], [-0.274, 5.217, 7.09], [-4.381, 9.485, 7.09], [-6.845, 7.114, 7.09], [-9.309, 4.742, 7.09], [-1.095, 8.536, 7.09]]}}], "notes_on_the_results": {"why_null": "Values of electron_barrier_eV and hole_barrier_eV that aren't known to be sound are left out.", "notes": ["in the second cell, the contact's top layer has distorted, by up to 0.31 Å, as in a charge density wave that fits this cell or by the sheet's pull, while the slab's bottom was held flat, so the barriers include any change that this makes in the contact"]}, "run_times": ["starting structure from the learned potential PET-MAD, 2 runs (8 to 102 atoms): 18 to 102 s each on 16 vCPUs (AMD EPYC).", "r²SCAN+rVV10 relaxation in our DFT code (8 atoms): 70 s on 16 vCPUs (Intel Xeon).", "r²SCAN+rVV10 single point in our DFT code (8 atoms): 20 s on 16 vCPUs (AMD EPYC).", "r²SCAN+rVV10 single points on the whole and its two parts in our DFT code (8 atoms): 46 s on 16 vCPUs (Intel Xeon).", "r²SCAN+rVV10 relaxation in our DFT code (102 atoms): 526 s on 60 vCPUs (AMD EPYC).", "r²SCAN+rVV10 single point in our DFT code (102 atoms): 160 s on 60 vCPUs (Intel Xeon).", "r²SCAN+rVV10 single points on the whole and its two parts in our DFT code (102 atoms): 189 s on 60 vCPUs (AMD EPYC).", "single point in r²SCAN+rVV10, in our DFT code (6 atoms): 92 s on 8 vCPUs (Intel Xeon).", "single point in r²SCAN+rVV10, in our DFT code (78 atoms): 241 s on 16 vCPUs (Intel Xeon)."]}